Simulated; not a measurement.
{"formula": "Ti4Ir7Sn6", "space_group": "Im-3m", "property": "relaxed structure and formation energy", "method": {"name": "r²SCAN", "program": "our DFT code", "known_error": "On alloys and other crystals with few anions or none in our tests, it missed measured formation enthalpies by 0.05 eV per atom and volumes by 1.5% on average. Its competing phases and elements may have used any of our builds. Put on one zero, their energies agreed within 0.13 meV per atom in nine of ten, but about one magnetic run in fifty ended in another state."}, "notes": ["A learned potential took the relaxation's first steps, and DFT finished it. No distortion of lower symmetry was looked for, except any that an order of spins or orbitals brings, so the crystal may be unstable against one.", "The values with spin–orbit coupling rest on a further run, with no atom moved and the spins started along c. All the others leave it out. In our tests on six compounds, our DFT code and VASP differed by 0.01 eV per atom on average in the coupling's effect on the formation energy.", "The hull is built from a list of measured and predicted phases of these elements, in the same method. Most of those were relaxed by a learned potential and then loosely by DFT, which in a few left the potential's cell as it was.", "In our tests the cohesive energies of 22 transition metals missed by 0.4 eV per atom on average, and a compound carries its elements' errors in proportion.", "The states at the Fermi level are averaged over about 0.1 eV.", "A label such as Ir1 counts that element's sites, in the structure's order.", "The formation energy is relative to ω-Ti (lower in r²SCAN than its usual form), fcc Ir and grey Sn.", "Our list of phases has no other structure of this formula, so none was compared.", "r²SCAN puts grey tin, the reference for Sn, about 0.1 eV per atom too far below white tin, the metal (against the real difference in Mehl et al., arXiv:2010.07168). So a metal's formation energy can be about 0.1 eV too high for each Sn atom, as our fit to measured intermetallics also finds, with a wide scatter. That changes its energy above the hull only where elemental Sn is a competing phase."], "caution": "Some of these results are doubtful; see the notes after them.", "values": {"formation_energy_eV_per_atom": -0.343, "energy_above_hull_meV_per_atom": 288, "cohesive_energy_eV_per_atom": 5.53, "band_gap_eV": 0.0, "states_at_fermi_level_per_eV_per_atom": 0.36, "unenhanced_sommerfeld_coefficient_mJ_per_K2_per_mol_of_atoms": 0.86, "density_g_per_cm3": 12.49, "volume_Å3_per_atom": 17.59, "magnetic_order": "ferromagnetic", "kind_of_order_is_decided_in_this_method": true, "net_moment_μB_per_formula_unit": 1.0, "formation_energy_with_spin_orbit_eV_per_atom": -0.325, "band_gap_with_spin_orbit_eV": 0.0, "states_at_fermi_level_with_spin_orbit_per_eV_per_atom": 0.34, "dimensions_of_bonding": 3, "is_polar": false, "nearest_neighbours_Å": {"Ir–Sn": 2.6, "Ti–Ir": 2.98}, "neighbours": {"Ti": "6 Ir at 2.98 Å and 6 Sn at 3.02 Å [distorted cuboctahedron]", "Ir1": "6 Sn at 2.60 Å [octahedron]", "Ir2": "4 Sn at 2.65 Å, 4 Ir at 2.98 Å and 4 Ti at 2.98 Å [cuboctahedron]", "Sn": "5 Ir (1 at 2.60 and 4 at 2.65 Å) and 4 Ti at 3.02 Å"}, "shortest_distances_of_other_pairs_Å": {"Sn–Sn": 3.23}, "lowest_mixture_of_other_formulas": [{"formula": "TiIrSn", "space_group": "Cm", "share_of_atoms": 0.565, "formation_energy_eV_per_atom": -0.726, "structure_is_by_analogy": true}, {"formula": "IrSn2", "space_group": "Fm-3m", "share_of_atoms": 0.247, "formation_energy_eV_per_atom": -0.298, "structure_is_from": "the Materials Project"}, {"formula": "TiIr3", "space_group": "Pm-3m", "share_of_atoms": 0.188, "formation_energy_eV_per_atom": -0.782, "structure_is_from": "the Materials Project"}], "energy_above_that_mixture_meV_per_atom": 288}, "structure": {"cell": {"a": 8.426}, "sites": [["Ti", "8c", 0.25, 0.25, 0.25], ["Ir", "2a", 0, 0, 0], ["Ir", "12d", 0.25, 0, 0.5], ["Sn", "12e", 0.3082, 0, 0]], "relaxed_in": "r²SCAN", "before_relaxation": {"source": "a guess, made by putting other elements into a known structure and scaling its cell", "space_group": "Im-3m", "cell": {"a": 8.492}, "sites": [["Ti", "8c", 0.25, 0.25, 0.25], ["Ir", "2a", 0, 0, 0], ["Ir", "12d", 0.25, 0, 0.5], ["Sn", "12e", 0.3191, 0, 0]]}}, "notes_on_the_results": {"notes": ["DFT often gives a metal weak moments that the real one lacks, so this one's may not be real.", "In its magnetic order, a distortion strains the crystal by up to 0.7% and shifts atoms by up to 0.02 Å, which is averaged out in the structure that is given."]}, "run_times": {"relaxation_and_ground_state": ["The learned potential PET-MAD, first guess at the structure, which DFT may not use (17 atoms): 16 s on 4 vCPUs (AMD EPYC).", "Our DFT code, r²SCAN single point, 4 runs (17 atoms): from 14 s (5×5×5 k-mesh, light settings) to 35 s (108 k-points, spin-polarised, light settings) on 4 vCPUs (Intel Xeon), summing to 1.8 min.", "Our DFT code, r²SCAN single point, 9 runs (spin-polarised): from 12 s (17 atoms, 7×7×7 k-mesh) to 2.2 min (34 atoms, 256 k-points) on 16 vCPUs, summing to 6.9 min.", "Our DFT code, r²SCAN relaxation, 4 runs (spin-polarised): from 14 s (17 atoms, 5×5×5 k-mesh, 5 steps) to 3.4 min (34 atoms, 256 k-points, 4 steps) on 16 vCPUs (Intel Xeon), summing to 5.5 min.", "Our DFT code, r²SCAN single point with band energies (17 atoms, 8×8×8 k-mesh, bands at 103 k-points, spin-polarised): 90 s on 16 vCPUs (Intel Xeon).", "Our DFT code, r²SCAN single point with density of states (17 atoms, 4×4×4 k-mesh, 8×8×8 k-mesh for the density of states, spin-polarised): 35 s on 16 vCPUs (Intel Xeon).", "Our DFT code, r²SCAN+SOC single point with density of states (17 atoms, 4×4×4 k-mesh, 8×8×8 k-mesh for the density of states): 7.6 min on 16 vCPUs (Intel Xeon).", "Together these used 6.0 vCPU-hours."]}}